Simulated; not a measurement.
{"formula": "Gd", "space_group": "Cmme", "property": "orbital make-up of the electronic states", "method": {"name": "r²SCAN, with Löwdin's projections of the states", "program": "our DFT code", "known_error": "In our tests on 61 crystals, our DFT code and VASP agreed within 0.05 eV on a centre and 1 point on a share nine times in ten, but another choice of orbitals often changes a share by 10 to 60% of itself, and typically moves a centre by 0.1 eV, or by 0.3 for an early metal's d and 0.7 for a metal's p."}, "notes": ["Our DFT code projects the states on free atoms' orbitals, made orthogonal by Löwdin's method, and our own script averages over energy, so counts and shares are approximate.", "A shell's centre is the mean energy of the middle 80% of its filled states, over all its element's atoms, and its marks are the means around their 10% and 90% points. Its count includes its share of the bonds, so a formally empty shell has one too.", "r²SCAN puts Gd's filled 4f states about 3 eV too high, and its empty ones too low.", "Energies are from the Fermi level, and states are counted down to −12 eV, or −17 for Gd 5d. A shell may have gaps between its marks, so its centre is a mean and needn't be a level. Weight in a distant band can pull a mark far out, and the centre too.", "Densities of states are of both spins, and are converged to about 5%, except beside narrow peaks and in dips. Those at the Fermi level are averaged over about 0.1 eV, so beside a steep edge they take in its tail.", "The rest of the states lies in shells that aren't named, such as most elements' outer s, or in no orbital, as between the atoms. Most metals' empty p shells aren't projected on, so their neighbours' counts and shares take in part of that weight.", "The d shell of Gd is wide enough to take in part of the neighbours' states, so its weight in the filled states and at the Fermi level can be too high.", "These states are calculated without spin–orbit coupling, which would split Gd 4f.", "The remaining notes are on the crystal's structure and ground state.", "r²SCAN can choose the wrong magnetic order in a metal."], "structure": {"cell": {"a": 3.778, "b": 6.05, "c": 5.962}, "sites": [["Gd", "4g", 0, 0.25, 0.2442]], "relaxed_in": "r²SCAN", "starting_structure": "a calculated one from the Materials Project"}, "values": {"filled_shells": {"Gd 5d": {"electrons_per_atom": 2.1, "centre_eV": -1.01, "lower_mark_eV": -2.3, "upper_mark_eV": -0.3}, "Gd 4f": {"electrons_per_atom": 7.0, "centre_eV": -5.63, "lower_mark_eV": -5.7, "upper_mark_eV": -5.6}}, "states_at_the_fermi_level_per_eV_per_atom": 0.69, "mean_states_per_eV_per_atom_in_ranges_from_the_fermi_level": {"−1.5 to 0 eV": 1.26, "−0.3 to 0 eV": 1.01, "0 to 0.3 eV": 0.9, "0 to 1.5 eV": 2.12}, "shares_at_the_fermi_level_percent": {"Gd 5d": 89, "Gd 4f": 3, "the rest": 9}, "states_at_the_fermi_level_per_eV_per_atom_of_its_element": {"Gd 5d": 0.62, "Gd 4f": 0.017}}, "ground_state": {"method": "r²SCAN", "program": "our DFT code", "energy_above_hull_meV_per_atom": 96, "magnetic_order": "antiferromagnetic"}, "notes_on_the_results": {"notes": ["Within 1.5 eV of the Fermi level the density of states, per eV and atom and averaged over about 0.1 eV, is highest (10.87) at the upper end of that range. Within 1.5 eV of the Fermi level it is lowest (0.69) at +0.05 eV.", "The remaining notes are on the crystal's structure and ground state.", "The crystal's relaxation began in space group Im-3m with 1 atom in the primitive cell, and didn't keep that symmetry.", "Another structure of this formula, a measured one (COD 9010991) in space group P6_3/mmc, lies 96 meV per atom below the crystal."]}, "run_times": {"this_property": ["Our DFT code, r²SCAN single point with density of states (4 atoms, 363 k-points, 2,400-point k-mesh for the density of states, spin-polarised): 22 s on 16 vCPUs (AMD EPYC)."]}}